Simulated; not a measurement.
{"formula": "UAu2", "space_group": "P6/mmm", "property": "dilute substitutional solute", "of": {"solute": "Al"}, "method": {"name": "r²SCAN supercell, relaxed in a fixed cell and corrected for its strain", "program": "dft", "known_error": "In pure non-magnetic metals, plain r²SCAN missed 22 measured heats of solution by 0.13 eV on average and up to 0.5, 32 changes of volume by 0.6 Å³ and up to 3.8, with transition metals' the worst, and 18 bindings with a vacancy by 0.07 eV and up to 0.2, and all three heats at saturation were 0.3 to 0.7 eV too high; no compound was checked; no magnet was checked in this functional."}, "notes": ["One atom of Al took the place of one of U in an antiferromagnetic supercell of 48 atoms that repeats every 10.4 Å, and the atoms were relaxed in the fixed cell.", "The values leave out spin–orbit coupling.", "The remaining notes are on the crystal's structure and ground state.", "A measured crystal that otherwise matches it is reported with a distortion to a lower symmetry, which the calculated one lacks.", "A partly filled 5f shell has several states in r²SCAN, and a calculation can end in one that is up to 0.1 eV per atom above the lowest, with another gap and another ranking of the magnetic orders. In our tests, r²SCAN's volumes for metals with moments on uranium ran from 4% too small to 7% too large.", "DFT can miss strong correlation in the 5f bands of uranium, so the real states at the Fermi level may be quite different.", "r²SCAN can give a metal moments that are too large, or that the real one lacks, and can choose the wrong order."], "caution": "Some of these results are doubtful; see the notes after them.", "values": {"heat_of_solution_from_its_element_eV": null, "heat_of_solution_at_saturation_eV": null, "change_of_volume_Å3_per_solute_atom": null}, "structure": {"cell": {"a": 4.794, "c": 3.152}, "sites": [["U", "1a", 0, 0, 0], ["Au", "2d", "1/3", "2/3", 0.5]], "relaxed_in": "r²SCAN", "starting_structure": "a calculated one from the Materials Project"}, "ground_state": {"method": "r²SCAN", "program": "dft", "energy_above_hull_meV_per_atom": 0, "magnetic_order": "antiferromagnetic"}, "notes_on_the_results": {"notes": ["Those differ slightly, which adds to the error of any difference between the runs, and can by itself fail a check.", "With the Al on Au, which might be the cheapest site, the cell gave no energy. The calculation didn't finish. So the numbers below are only as calculated, and none counts as a value.", "Its heat of solution on U is 0.30 eV, counted from fcc Al (space group Fm-3m). That is for the growth of the host that favours the solute most, with a chemical potential, counted from the element at 0 K, of −1.07 eV for U, in equilibrium with solid UAu₄ from OQMD. At saturation the heat on U is 0.94 eV, with chemical potentials, counted from the elements at 0 K, of −0.64 eV for Al and −1.07 eV for U, in equilibrium with solid UAu₄ from OQMD and solid UAu₈Al₄ from Alexandria. That heat depends on how stable solid UAu₄ and solid UAu₈Al₄ really are, for which only a predicted structure was used. The higher the heat at saturation, the less dissolves.", "Relaxing moves the nearest atoms: 2 U by 0.11 Å inwards; 12 Au by between 0.09 Å inwards and 0.11 Å outwards. The Al ends 0.83 Å off the site, and as nearest neighbours has 6 Au at 2.61 to 2.84 Å. By the cell's stress and the host's bulk modulus, each atom of Al would swell the crystal by 12.8 Å³, or 61% of a mean atom's volume. For the fixed cell's strain, 0.04 eV has been taken off its energy there. For a large misfit, larger cells changed the heats by up to 0.2 eV in our three tests, and may change them by more. The Al itself has next to no moment. The cell has a net moment of 3.38 μB.", "No site between the atoms was calculated. The cell that gave an energy was relaxed again after the Al had been pushed 0.3 Å off its place, so that no symmetry could hold it. That lowered the cell's energy by 0.18 eV for the lone Al on U, and the results above are for that form. A lower form may still have been missed. Zero-point motion and the entropy of vibrations are left out.", "The remaining notes are on the crystal's structure and ground state.", "The ground state's moments on uranium are the spins alone, without the orbital moments that spin–orbit coupling brings. The real moments on uranium, and their order, may be quite different, and in many such metals they vanish.", "In its magnetic order, a distortion strains the crystal by up to 0.3%, which is averaged out in the structure that is given."]}, "run_times": {"this_property": ["Choice of a supercell: 2 s on 16 vCPUs (AMD EPYC).", "r²SCAN single point, 3 runs (spin-polarised): from 19 s (6 atoms, 1,512 k-points) to 13 min (48 atoms, 189 k-points) on 16 vCPUs (Intel Xeon), summing to 14 min.", "r²SCAN single point (48 atoms, 189 k-points, spin-polarised): 62 min on 32 vCPUs (Intel Xeon).", "r²SCAN single point, 2 runs (spin-polarised): 71 s (6 atoms, 1,512 k-points) and 3.6 h (48 atoms, 189 k-points) on 16 vCPUs (Intel Xeon).", "r²SCAN relaxation in a fixed cell, with its SCF unconverged, 3 runs (48 atoms, 3×3×3 k-mesh, spin-polarised): 8.1 to 36 min each on 16 vCPUs, summing to 60 min.", "r²SCAN relaxation in a fixed cell, 3 runs (48 atoms, 3×3×3 k-mesh, spin-polarised): from 88 min (4 steps) to 2.3 h (7 steps) on 32 vCPUs (Intel Xeon), summing to 5.6 h.", "r²SCAN single point, with its SCF unconverged (48 atoms, 189 k-points, spin-polarised): 83 min on 16 vCPUs (AMD EPYC).", "r²SCAN single point, with its SCF unconverged, 2 runs (48 atoms, 189 k-points, spin-polarised): 1.7 to 3.2 h each on 32 vCPUs (Intel Xeon).", "r²SCAN single point, out of memory, 2 runs (48 atoms, 189 k-points, spin-polarised): 3 to 4 s each on 32 vCPUs (Intel Xeon).", "r²SCAN relaxation in a fixed cell, 2 runs (48 atoms, 3×3×3 k-mesh, spin-polarised): 28 min (7 steps) and 58 min (8 steps) on 16 vCPUs (Intel Xeon).", "Together these used 493 vCPU-hours.", "Its runs, timed or not, include those on the perfect crystal, but not any shared ones behind its elements' energies and its competing phases."]}}